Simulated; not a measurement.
{"formula": "Ca2PdNbO6", "space_group": "P2_1/m", "property": "altermagnetism and spin splitting", "method": {"name": "r²SCAN", "program": "dft", "known_error": "Its classing of a given order agreed with a second analysis for all 137 antiferromagnets in our tests, so it is as sure as the calculated order and structure."}, "notes": ["The remaining notes are on the crystal's structure and ground state.", "r²SCAN can choose the wrong magnetic order, or give one to a crystal that really has none."], "caution": "The crystal's structure or ground state is in some doubt; see the notes after the results.", "structure": {"cell": {"a": 5.492, "b": 7.67, "c": 5.752, "beta": 93.1}, "sites": [["Ca", "2e", 0.0049, 0.25, 0.4283], ["Ca", "2e", 0.4727, 0.25, 0.9445], ["Pd", "2a", 0, 0, 0], ["Nb", "2d", 0.5, 0, 0.5], ["O", "2e", 0.6001, 0.25, 0.5348], ["O", "2e", 0.883, 0.25, 0.0388], ["O", "4f", 0.2155, 0.0501, 0.6794], ["O", "4f", 0.3079, 0.0526, 0.2059]], "relaxed_in": "r²SCAN", "starting_structure": "a calculated one from the Open Quantum Materials Database"}, "values": {"is_altermagnet": false, "largest_spin_moment_within_a_sphere_μB": 0.53, "best_other_order_less_best_altermagnet_meV_per_magnetic_atom": -40}, "ground_state": {"method": "r²SCAN", "program": "dft", "energy_above_hull_meV_per_atom": 63, "magnetic_order": "antiferromagnetic"}, "notes_on_the_results": {"notes": ["In the calculated order, spins are parallel out to 3.83 Å, and opposed in all of the Pd–Pd pairs at 5.49 Å and in none at 5.75 Å. The real crystal's pattern can be another.", "It isn't an altermagnet, since a translation takes one spin's atoms to the other's, which makes the two spins' bands the same at every k-point. Of the orders that were searched, the best altermagnet lies 40 meV per Pd higher. That compares the best order of each sort on the structure and k-points of the search's rougher runs, and so leaves out what each gains by relaxing.", "The remaining notes are on the crystal's structure and ground state.", "Without a U, the gap in r²SCAN of a compound with moments on an open d shell can be several times too narrow."]}}